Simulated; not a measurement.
{"formula": "La3GaN", "space_group": "Cmcm", "property": "relaxed structure and formation energy", "method": {"name": "r²SCAN+rVV10", "program": "dft", "known_error": "On compounds with a large volume per atom in our tests, it missed measured formation enthalpies by 0.06 eV per atom and volumes by 1.7% on average. Its competing phases and elements may have used any of our builds. Put on one zero, their energies agreed within 0.13 meV per atom in nine of ten, but about one magnetic run in fifty ended in another state."}, "notes": ["A learned potential took the relaxation's first steps, and DFT finished it. No distortion of lower symmetry was looked for, except any that an order of spins or orbitals brings, so the crystal may be unstable against one.", "The states at the Fermi level are averaged over about 0.1 eV.", "A label such as La1 counts that element's sites, in the structure's order.", "The formation energy is relative to double hcp La, α-Ga and N₂ molecules."], "structure": {"cell": {"a": 3.787, "b": 13.128, "c": 10.255}, "sites": [["La", "4c", 0, 0.0529, 0.25], ["La", "8f", 0, 0.3744, 0.0474], ["Ga", "4c", 0, 0.7488, 0.25], ["N", "4a", 0, 0, 0]], "relaxed_in": "r²SCAN+rVV10", "before_relaxation": {"source": "a calculated one from the Alexandria database", "space_group": "Cmcm", "cell": {"a": 3.785, "b": 13.108, "c": 10.346}, "sites": [["La", "4c", 0, 0.0483, 0.25], ["La", "8f", 0, 0.3737, 0.0446], ["Ga", "4c", 0, 0.7486, 0.25], ["N", "4a", 0, 0, 0]]}}, "values": {"formation_energy_eV_per_atom": -0.928, "energy_above_hull_meV_per_atom": 52, "cohesive_energy_eV_per_atom": 5.03, "band_gap_eV": 0.0, "states_at_fermi_level_per_eV_per_atom": 0.61, "unenhanced_sommerfeld_coefficient_mJ_per_K2_per_mol_of_atoms": 1.43, "density_g_per_cm3": 6.52, "volume_Å3_per_atom": 25.49, "magnetic_order": "antiferromagnetic", "kind_of_order_is_decided_in_this_method": true, "net_moment_μB_per_formula_unit": 0.0, "dimensions_of_bonding": 3, "is_polar": false, "nearest_neighbours_Å": {"La–N": 2.56, "La–Ga": 3.19}, "neighbours": {"La1": "2 N at 2.66 Å (150° apart), 3 Ga (2 at 3.19 and 1 at 3.99 Å) and 10 La (4 at 3.66, 4 at 3.71 and 2 at 3.79 Å)", "La2": "2 N at 2.56 Å (96° apart), 3 Ga (2 at 3.26 and 1 at 3.45 Å) and 9 La at 3.44 to 3.90 Å", "Ga": "9 La (8 at 3.19 to 3.45 and 1 at 3.99 Å) and 2 Ga at 3.79 Å", "N": "6 La (4 at 2.56 and 2 at 2.66 Å) [NLa₆ octahedron, angles 84 to 96°]"}, "lowest_mixture_of_other_formulas": [{"formula": "La4N3", "space_group": "R-3m", "share_of_atoms": 0.467, "formation_energy_eV_per_atom": -1.388, "structure_is_from": "OQMD"}, {"formula": "La3Ga2", "space_group": "C2/c", "share_of_atoms": 0.444, "formation_energy_eV_per_atom": -0.59, "structure_is_by_analogy": true}, {"formula": "La3Ga", "space_group": "P2_1/c", "share_of_atoms": 0.089, "formation_energy_eV_per_atom": -0.387, "structure_is_from": "our own calculations"}], "energy_above_that_mixture_meV_per_atom": 16}, "notes_on_the_results": {"notes": ["The hull is built from a list of measured and predicted phases of these elements, in the same method. Most of those were relaxed by a learned potential and then loosely by DFT, which in a few left the potential's cell as it was. Unlike the crystal, the competing phases and elements weren't searched for opposed orders of spins that no one atom holds, which could lower some of them.", "The crystal lies 52 meV per atom above another structure of this formula, one built by analogy with a form of La₃ZnN, in space group Imma. That structure has a formation energy of −0.980 eV per atom and 25.7 Å³ per atom, and is listed with 20 atoms in its primitive cell. On its own mesh of k-points, that structure's gap is zero in r²SCAN+rVV10.", "Each spin is spread over several atoms or lies between them. The spin density's absolute value adds up to 0.85 μB per formula unit, and the moments within atomic spheres, without their signs, to 0.11. The state that counts as parallel spins has a net moment of 0.74 μB per formula unit, though part of that state's own spin density is opposed, so that its absolute value adds up to 1.01. DFT often gives a metal weak moments that the real one lacks, so this one's may not be real."]}, "run_times": {"relaxation_and_ground_state": ["The learned potential PET-MAD, first guess at the structure, which DFT may not use (10 atoms): 10 s on 4 vCPUs (AMD EPYC).", "r²SCAN+rVV10 single point, 2 runs (10 atoms): 19 s (144 k-points, light settings) and 35 s (48 k-points, spin-polarised) on 4 vCPUs (Intel Xeon).", "r²SCAN+rVV10 single point, 10 runs: from 9 s (10 atoms, 144 k-points, spin-polarised, light settings) to 45 s (20 atoms, 72 k-points, spin-polarised, light settings) on 16 vCPUs, summing to 4.7 min.", "r²SCAN+rVV10 relaxation, 3 runs (10 atoms): from 24 s (180 k-points, 6 steps) to 95 s (432 k-points, spin-polarised, 4 steps) on 16 vCPUs (Intel Xeon), summing to 2.5 min.", "r²SCAN+rVV10 single point, 10 runs (spin-polarised, light settings): from 63 s to 4.9 min (both of those: 20 atoms, 40 k-points) on 4 vCPUs (Intel Xeon), summing to 20 min.", "r²SCAN+rVV10 single point, 5 runs (20 atoms, spin-polarised): from 87 s (240 k-points) to 7.6 min (270 k-points) on 16 vCPUs (Intel Xeon), summing to 16 min.", "r²SCAN+rVV10 single point with band energies (20 atoms, 240 k-points, bands at 174 k-points, spin-polarised): 2.6 min on 16 vCPUs (AMD EPYC).", "Together these used 8.4 vCPU-hours."]}}